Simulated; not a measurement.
{"formula": "LiYbPd2Sn4", "space_group": "Amm2", "property": "Bader charges", "method": {"name": "r²SCAN, with Bader's analysis of the density", "program": "our DFT code", "known_error": "In our tests on over 100 crystals, our DFT code's and VASP's mean charges of an element differed by 0.01 e in the median, and by about 0.3 e at most, in perchlorates, where our DFT code's match a calculation with all the electrons."}, "notes": ["Sites are numbered by element in the order of the structure's list, and are given only where an element's atoms differ by 0.05 e or more.", "A Bader charge is not an oxidation state: in a salt it's usually smaller, and in an alloy it also counts how the atoms share the space.", "Our own script averages the atoms' charges, and gives any maximum of the density on a bond between two like atoms of a non-metal or metalloid to those atoms.", "Electrons between the atoms, as in an electride, count as an atom's unless the density has a maximum there.", "The values leave out spin–orbit coupling.", "The remaining notes are on the crystal's structure and ground state.", "r²SCAN binds trivalent Yb too weakly, by about 0.6 eV for each Yb atom beyond its usual error, and divalent YbCl₂ by 0.4, in our tests against measurement. It also puts Yb's filled 4f levels too high, which narrows the gap of a compound of divalent Yb or closes it. r²SCAN puts grey tin, the reference for Sn, about 0.1 eV per atom too far below white tin, the metal (against the real difference in Mehl et al., arXiv:2010.07168). So a metal's formation energy can be about 0.1 eV too high for each Sn atom, as our fit to measured intermetallics also finds, with a wide scatter. That changes its energy above the hull only where elemental Sn is a competing phase."], "caution": "The crystal's structure or ground state is in some doubt; see the notes after the results.", "values": {"mean_charges_e": {"Li": 0.89, "Yb": 1.38, "Pd": -1.0, "Sn": -0.07}, "charges_of_unlike_sites_e": {"Pd1": -0.97, "Pd2": -1.04}, "mean_basin_volumes_Å3": {"Li": 4.3, "Yb": 17.2, "Pd": 23.4, "Sn": 26.6}}, "structure": {"cell": {"a": 7.35, "b": 4.397, "c": 10.814}, "sites": [["Li", "2a", 0, 0, 0], ["Yb", "2b", 0.5, 0, 0.1321], ["Pd", "2a", 0, 0, 0.2627], ["Pd", "2b", 0.5, 0, 0.8565], ["Sn", "4c", 0.2034, 0, 0.7018], ["Sn", "4c", 0.289, 0, 0.4249]], "relaxed_in": "r²SCAN", "starting_structure": "a calculated one from the Open Quantum Materials Database"}, "ground_state": {"method": "r²SCAN", "program": "our DFT code", "energy_above_hull_meV_per_atom": 21, "magnetic_order": "none"}, "notes_on_the_results": {"notes": ["The remaining notes are on the crystal's structure and ground state.", "Spin–orbit coupling takes the ground state's density of states at the Fermi level from 0.43 to 0.82 per eV per atom. So large a change may come from a sharp peak, and is then unreliable."]}, "run_times": {"this_property": ["Our DFT code, r²SCAN single point with Bader charges (8 atoms, 540 k-points): 44 s on 4 vCPUs (AMD EPYC)."]}}